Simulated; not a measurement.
{"formula": "CaTaAs2", "space_group": "R-3m", "property": "relaxed structure and formation energy", "method": {"name": "r²SCAN", "program": "dft", "known_error": "On compounds other than oxides and halides in our tests, it missed measured formation enthalpies by 0.06 eV per atom and volumes by 1.6% on average. Its competing phases and elements may have used any of our builds. Put on one zero, their energies agreed within 0.13 meV per atom in nine of ten, but about one magnetic run in fifty ended in another state."}, "notes": ["A learned potential took the relaxation's first steps, and DFT finished it. No distortion of lower symmetry was looked for, except any that an order of spins or orbitals brings, so the crystal may be unstable against one.", "The values with spin–orbit coupling rest on a further run, with no atom moved and the spins started along c. All the others leave it out.", "The hull is built from a list of measured and predicted phases of these elements, in the same method. Most of those were relaxed by a learned potential and then loosely by DFT, which in a few left the potential's cell as it was.", "In our tests the cohesive energies of 22 transition metals missed by 0.4 eV per atom on average, and a compound carries its elements' errors in proportion.", "The states at the Fermi level are averaged over about 0.1 eV.", "Our list of phases has no other structure of this formula, so none was compared."], "caution": "Some of these results are doubtful; see the notes after them.", "values": {"formation_energy_eV_per_atom": -0.893, "energy_above_hull_meV_per_atom": 69, "cohesive_energy_eV_per_atom": 4.84, "band_gap_eV": 0.0, "states_at_fermi_level_per_eV_per_atom": 0.49, "unenhanced_sommerfeld_coefficient_mJ_per_K2_per_mol_of_atoms": 1.16, "density_g_per_cm3": 7.29, "volume_Å3_per_atom": 21.12, "magnetic_order": "antiferromagnetic", "kind_of_order_is_decided_in_this_method": false, "net_moment_μB_per_formula_unit": 0.0, "formation_energy_with_spin_orbit_eV_per_atom": -0.89, "band_gap_with_spin_orbit_eV": 0.0, "states_at_fermi_level_with_spin_orbit_per_eV_per_atom": 0.51, "dimensions_of_bonding": 3, "is_polar": false, "nearest_neighbours_Å": {"Ta–As": 2.65, "Ca–As": 2.9}, "neighbours": {"Ca": "6 As at 2.90 Å [CaAs₆ octahedron, angles 82 to 98°]", "Ta": "6 As at 2.65 Å [TaAs₆ octahedron]", "As": "3 Ta at 2.65 Å and 3 Ca at 2.90 Å"}, "shortest_distances_of_other_pairs_Å": {"Ca–Ca": 3.79, "Ta–Ta": 3.79}, "lowest_mixture_of_other_formulas": [{"formula": "CaAs", "space_group": "P-62m", "share_of_atoms": 0.5, "formation_energy_eV_per_atom": -1.288, "structure_is_from": "the Materials Project"}, {"formula": "TaAs", "space_group": "I4_1md", "share_of_atoms": 0.5, "formation_energy_eV_per_atom": -0.636, "structure_is_from": "the Materials Project"}], "energy_above_that_mixture_meV_per_atom": 69}, "structure": {"cell": {"a": 3.788, "c": 20.39}, "sites": [["Ca", "3a", 0, 0, 0], ["Ta", "3b", 0, 0, 0.5], ["As", "6c", 0, 0, 0.24]], "relaxed_in": "r²SCAN", "before_relaxation": {"source": "a calculated one from the Alexandria database", "space_group": "R-3m", "cell": {"a": 3.797, "c": 20.556}, "sites": [["Ca", "3a", 0, 0, 0], ["Ta", "3b", 0, 0, 0.5], ["As", "6c", 0, 0, 0.2402]]}}, "notes_on_the_results": {"notes": ["Through its 6 As, Ca shares edges with 6 Ca and 6 Ta, and corners with 6 Ta. Through its 6 As, Ta shares edges with 6 Ca and 6 Ta, and corners with 6 Ca.", "The formation energy is relative to fcc Ca, bcc Ta and black As (not its usual form).", "The magnetic order is undecided, since the lowest states are too close to rank with confidence. DFT often gives a metal weak moments that the real one lacks, so this one's may not be real."]}, "run_times": {"relaxation_and_ground_state": ["The learned potential PET-MAD, first guess at the structure, which DFT may not use (4 atoms): 15 s on 4 vCPUs (AMD EPYC).", "r²SCAN single point, 7 runs: from 5 s (4 atoms, 108 k-points, spin-polarised) to 16 s (8 atoms, 200 k-points, spin-polarised, light settings) on 4 vCPUs (AMD EPYC), summing to 65 s.", "r²SCAN single point, 2 runs (spin-polarised): 15 s (16 atoms, 128 k-points, light settings) and 19 s (8 atoms, 1,568 k-points) on 16 vCPUs (AMD EPYC).", "r²SCAN relaxation (4 atoms, 500 k-points, spin-polarised, 4 steps): 16 s on 4 vCPUs (AMD EPYC).", "r²SCAN relaxation, 2 runs (4 atoms, spin-polarised, 5 steps): 27 s (2,916 k-points) and 35 s (3,136 k-points) on 16 vCPUs (AMD EPYC).", "r²SCAN single point with band energies (8 atoms, 1,568 k-points, bands at 160 k-points, spin-polarised): 27 s on 16 vCPUs (AMD EPYC).", "r²SCAN single point with density of states (8 atoms, 128 k-points, 1,024-point k-mesh for the density of states, spin-polarised): 12 s on 16 vCPUs (AMD EPYC).", "r²SCAN+SOC single point with density of states (8 atoms, 128 k-points, 1,024-point k-mesh for the density of states): 31 s on 16 vCPUs (AMD EPYC).", "Together these used 51 vCPU-minutes."]}}